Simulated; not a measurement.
{"title": "Selective deposition: SiH₃(NiPr₂) [(diisopropylamino)silane] on a layer of the inhibitor SiMe₃(NMe₂) [(dimethylamino)trimethylsilane] on bare W(110)", "layer": {"each_molecule_binds_by": "SiMe₃(NMe₂) → SiC₅H₁₄N* + ½ H₂", "molecules_in_the_full_cell": 3, "molecules_per_nm2": 2.0, "note": "The layer is taken as given here, whether or not it would form and last at a process's temperature."}, "notation": "A star marks what is bound to the surface, and an inhibitor's group is written as its formula in square brackets.", "series": [{"series": "Selective deposition: SiH₃(NiPr₂) [(diisopropylamino)silane] on a layer of SiMe₃(NMe₂) [(dimethylamino)trimethylsilane] on each surface", "what_changes": "the surface"}, {"series": "Selective deposition: each precursor on a layer of SiMe₃(NMe₂) [(dimethylamino)trimethylsilane] on bare W(110)", "what_changes": "the precursor"}, {"series": "Selective deposition: SiH₃(NiPr₂) [(diisopropylamino)silane] on a layer of each inhibitor on bare W(110)", "what_changes": "the inhibitor"}], "method": {"slab": "The slab was cut from the bulk crystal, with 4 atomic layers. The lowest 2 are held at the bulk's places. Its pattern was then repeated in a wider cell. Learned potentials proposed the layer's packing. For this record DFT relaxed all but the 42 held atoms of the slab's 147 (W₈₄Si₃C₁₅H₄₂N₃), in a periodic cell of 12.94 by 12.94 Å at 118° (1.48 nm²) that is 30 Å high. Those atoms and that height are the full layer's.", "dft": "Plane-wave PAW DFT, with a cutoff of 510 eV (around which the plane waves fade out), a 2×2 mesh of k-points shifted from Γ by 0.5 and 0.5 of a step, Gaussian smearing of 0.2 eV and a dipole correction. Each gas is one molecule in a box, at the same cutoff. Structures were converged on r²SCAN+rVV10's own forces, to 0.05 eV/Å, or at worst 0.1, unless a doubt says otherwise, by our optimiser, in which a learned potential only chooses the next point. Each energy is then a single point with a search for lower electronic states, magnetic ones included. The values in optB88-vdW and rev-vdW-DF2 are such single points on r²SCAN+rVV10's structures, and not those methods' own minima or saddles.", "search": "The structures were proposed by the potential PET-MAD (PET-MAD-S 1.6, learned from r²SCAN without spin), with D3(BJ) added. For binding, the whole precursor was dropped on the layer from up to 32 starts, and the lowest were briefly annealed with the layer. A reaction's own start counts as bound too, unless the potential's way in to it has a hump that would hinder it. A lower start behind such a hump is noted, or listed as a reaction if it binds by over 1.8 eV. Each search's energies count from the lowest, in DFT, of a few forms of the layer alone, among them any lower one that it had itself made. These reactions were searched, unless a note says otherwise: the sort that is fastest on the clean face and up to two others, at the roomiest places that the layer leaves, and the likeliest of a few sorts of attack on the inhibitor. For each, the precursor was lowered into the layer from up to 32 starts, held with its bonds half made, and annealed. The lowest structures were climbed to saddles, or scanned along those bonds. Where the top was low, the precursor was also drawn back out by stages, to look for a higher point on its way in. DFT then converged the best path's top and its products, but didn't follow the path between them. A saddle has a negative curvature in DFT along the reacting bonds, and may have soft unstable motions besides. Where none was reached, the top is a structure that springs held, without the springs' energy, which can lie above or below the true saddle. Where the way in has a top too, the values are for the one whose free energy at 500 K is estimated to be higher, and each rate takes whichever is higher by its own method and temperature. A second learned potential also annealed some of the best structures, and its structure is used where DFT found that clearly lower. A lower pose or path, or another reaction altogether, may exist.", "states": "All of these are r²SCAN+rVV10's, unless a key names another method. An atom's number is its place in the cell, and a bonded neighbour is any atom within about 1.3 times the sum of the covalent radii, which at a saddle can be a mere contact. Energies count from the surface before the step, with any arriving gas far away. The dipole is the whole cell's, and is positive where its positive end is on top. The room above a site is the mean distance to the inhibitors' nearest heavy atom from points 1.5, 3 and 4.5 Å above it, each counted up to 6 Å. Positions are those of the precursor and the atoms that hold it, with the vacuum along +z.", "rates": "Rates are by transition-state theory, from each named method's energies on r²SCAN+rVV10's structures, with a value for each temperature. The spread is the range of the methods' logarithms. rev-vdW-DF2 and optB88-vdW are close kin, so their agreement shows little. Gases are ideal, with their translation, rigid rotation, symmetry number and spin. Vibrations from the clean face are r²SCAN+rVV10's harmonic ones for the same sort of state without the inhibitor, so they leave out any entropy that crowding takes. Estimated vibrations come from a rule of ours, which turns a gas's rigid motions into soft vibrations and is fitted to calculated ones, so their prefactors are only typical ones. On 919 calculated states, most of them outside that fit, it misses the free energy's thermal part by 12% on average (about 13-fold in a rate at 280 °C), and by far more with bulky ligands, so it's shifted to match a like calculated state where there is one. Every site is taken to cover 0.2 nm², to match the calculated one, to ignore its neighbours and to trap each molecule that strikes it while it's empty. Desorption follows from that by detailed balance. “At once” marks a constant over kT/h, about 10¹³ s⁻¹, where this theory fails and no spread is given. A reaction's rate is how fast an unreacted site is converted for good, if that were its only reaction. A product can fall back until its by-product leaves, or until a further step uses it up, which is assumed to take a second. Only the time that a site spends unreacted is counted, so a rate can exceed that step's. An H atom that splits off an arriving molecule on a metal is assumed not to return. The rate includes the wait for a molecule, so it can't exceed the collisions, and methods that all reach that limit may still differ on the barrier. Tunnelling, other conformers and a weakly bound molecule's free gliding are left out, so the spread isn't the whole error. These are single steps on an ideal face, and not rates of growth."}, "known_errors": ["This method's transition states missed our check against measurements: r²SCAN+rVV10 put 18 of 19, mostly of small molecules on silicon and metals, lower against the gas than experiments do, and was off by 0.38 eV on average (76% of their mean size, or 3.7 decades in a rate at 250 °C), and rev-vdW-DF2 by 0.30 eV (59%). A second check judged r²SCAN+rVV10's mean errors by pass marks that we fixed beforehand. Its measurements are mostly of small molecules, and its desorptions mostly of weakly bound ones, near 200 K. The 55 free-energy barriers to desorption from metals were 22% off, mostly too high, which passes, but is no better than guessing one value for all (rev-vdW-DF2 was 30% off, mostly too low, and misses). Without Au and Ag r²SCAN+rVV10's error is 32%, which would miss. The 31 on bare oxides and graphite were 18% off, which passes (rev-vdW-DF2 was 29% off, and misses). The 20 prefactors of desorption were 1.5 decades off, mostly too high, which only just passes, but is no better than guessing one value for all. The 16 free-energy barriers to a first reaction on metals were 26% off, mostly too low, which misses (rev-vdW-DF2 was 26% off, mostly too low, and misses). The 14 free-energy barriers to a layer's decomposition on metals were 51% off, mostly too high, which misses, and is no better than guessing one value for all (rev-vdW-DF2 was 50% off, and misses). The worst was four times too high, in a perfect layer that left its fragments no free site, and 3 more layers gave no value. The 10 chances that a precursor reacts at a collision were 4.2 decades off, too high in 8, which misses, and is no better than guessing one value for all (rev-vdW-DF2 was 4.0 decades off, too high in 8, and misses). About half of those references are our estimates from the dose that saturates a face, whereas the calculation is for its best site. The 12 chances that H₂ or CH₄ reacts at a collision with a metal were 1.6 decades off, too high in 12, which passes (rev-vdW-DF2 was 1.0 decades off, too high in 10, and passes). The 43 full layers' densities were 27% off, which misses. On metals the outcome was right for 42 of 43 molecules that react on heating, and 18 of 27 that leave whole, which misses. Another 5 of its slowest cases hadn't ended. No rate was checked for a precursor of Mo, Ru or Hf, on a native oxide, or for any precursor on a layer.", "The layer is one packing in a small periodic cell, on an ideal slab, and a missing molecule repeats in every cell. A real layer has a range of gaps, and boundaries and dirt, and can spread aside to make room. A co-reactant can also change it, as by hydrolysing a silane's remaining ligands. So these numbers don't say whether a real film grows. No barrier in a layer has been checked against a measurement.", "Forty cases on layers were searched again, from another seed and with twice the effort. In r²SCAN+rVV10, 76 bound states moved by 0.06 eV on average (5% of the binding), and three were lower by 0.2 to 0.9 eV. 126 reactions' tops moved by 0.15 eV (13% of their mean distance from the gas's level): 12 were lower by 0.2 to 1.3 eV, and 14 higher by 0.2 to 1.0. So the fastest rate at 250 °C moved over a hundredfold on 17 of 75 faces. Both searches share their potentials and their rules for sites, and can miss the same path.", "Outside the rates, energies are electronic ones, extrapolated to no smearing, with no zero-point, thermal or entropy terms and no spin–orbit coupling. They hold for this slab and coverage, and the slab's size wasn't varied for this case.", "These are calculated steps on ideal slabs, and no forecast of whether or where a film grows, even where the methods agree. A rule that we built on such steps called 22 of 50 published cases of selective deposition rightly (44%), where always saying “no selectivity” gets 25."], "on_the_full_layer": {"the_layer_alone": {"room_above_the_roomiest_site_Å": 2.4, "work_function_eV": 2.84, "dipole_e_Å": 1.8}, "binding": {"doubts": ["Some of these results are doubtful; see the notes after them."], "value": {"quantity": "adsorption energy of the whole precursor, which is negative where it binds", "eV": {"r²SCAN+rVV10": -1.32, "optB88-vdW": -1.03, "rev-vdW-DF2": -0.93}, "agreement": "The slab's 3 methods with dispersion agree on the sign, and span 0.39 eV, or 30% of r²SCAN+rVV10's value."}, "held_by": "bonding of its Si to the face's W and bonding of its H to the face's W", "shortest_distances_Å": {"its H to the face's W": 1.82, "its Si to the face's W": 2.59}, "height_of_its_Si_above_the_undisturbed_layer's_highest_heavy_atom_Å": -2.7, "bader_charge_of_the_bound_molecule_e": -0.75, "notes_on_the_results": {"doubts": ["The search moved inhibitors by up to 2.8 Å across the face, and the energies include that. No barrier to those moves was calculated, so the layer may block more than this shows."]}}, "reactions": [{"sort": "scission of its Si–H bond", "equation": "SiH₃(NiPr₂) → SiH₂(NiPr₂)* + H*, where the product has changes beyond this equation (1 more H parted from the Si)", "outcome": "DFT converged a saddle. That top lies below the bound precursor, so no barrier from there was found.", "doubts": ["Some of these results are doubtful; see the notes after them."], "values": [{"quantity": "energy of the saddle, from the layer and the gas apart", "eV": {"r²SCAN+rVV10": -1.9, "optB88-vdW": -1.49, "rev-vdW-DF2": -1.45}, "agreement": "The slab's 3 methods with dispersion agree on the sign, and span 0.45 eV, or 24% of r²SCAN+rVV10's value."}, {"quantity": "reaction energy with all the products on the surface, from the layer and the gas apart", "eV": {"r²SCAN+rVV10": -2.88, "optB88-vdW": -2.33, "rev-vdW-DF2": -2.33}, "agreement": "The slab's 3 methods with dispersion agree on the sign, and span 0.55 eV, or 19% of r²SCAN+rVV10's value."}], "states": [{"state": "the reaction's top", "energy_eV": -1.9, "lengths_Å": {"Si148–H150": 2.15, "Si148–W65": 2.42, "H150–W64": 2.23}, "height_of_its_Si_above_the_undisturbed_layer's_highest_heavy_atom_Å": -2.8, "bonded_neighbours_Å": {"W64": "H151 1.85, Si148 2.72, 10 W at 2.72 to 3.20", "W65": "Si148 2.42, 10 W at 2.66 to 3.17", "Si148": "H151 1.70, H149 1.75, N155 1.76, W65 2.42, W82 2.71, W64 2.72", "H150": "W81 1.81, W82 1.92"}, "bader_charges_e": {"W64": 0.25, "W65": 0.03, "Si148": 1.44, "H150": -0.46}, "work_function_eV": 2.75, "dipole_e_Å": 1.89}, {"state": "the products on the surface", "energy_eV": -2.88, "lengths_Å": {"Si148–H150": 2.85, "Si148–W65": 2.57, "H150–W64": 1.82}, "height_of_its_Si_above_the_undisturbed_layer's_highest_heavy_atom_Å": -2.9, "bonded_neighbours_Å": {"W64": "H150 1.82, H151 1.96, Si148 2.50, 10 W at 2.72 to 3.22", "W65": "Si148 2.57, 10 W at 2.68 to 3.16", "Si148": "H149 1.70, N155 1.76, W64 2.50, W82 2.56, W65 2.57", "H150": "W64 1.82, W84 1.93"}, "bader_charges_e": {"W64": 0.35, "W65": 0.06, "Si148": 0.94, "H150": -0.47}, "work_function_eV": 2.75, "dipole_e_Å": 1.88}], "positions_Å": {"the reaction's top": "W64 2.34 3.80 12.74; W65 2.16 6.63 12.65; W81 -0.23 2.64 12.65; W82 -0.41 5.44 12.79; Si148 1.52 5.50 14.69; H149 -0.23 5.54 14.64; H150 0.36 3.96 13.75; H151 2.23 3.96 14.58; C152 0.54 6.82 18.38; C153 0.32 5.91 17.17; C154 -0.59 4.74 17.55; N155 1.54 5.49 16.45; C156 2.75 5.07 17.18; C157 3.65 6.19 17.69; C158 2.51 4.09 18.33; H159 0.98 6.30 19.23; H160 1.17 7.67 18.13; H161 -0.44 7.20 18.70; H162 -0.25 6.50 16.45; H163 -0.16 4.12 18.34; H164 -0.79 4.11 16.68; H165 -1.55 5.12 17.92; H166 3.34 4.53 16.43; H167 3.13 6.85 18.39; H168 4.06 6.79 16.88; H169 4.50 5.75 18.23; H170 1.88 3.26 18.04; H171 3.47 3.68 18.65; H172 2.06 4.59 19.19"}, "notes_on_the_results": {"doubts": ["Its saddle wasn't followed down to the reactants and the products.", "The search moved inhibitors by up to 2.7 Å across the face, and the energies include that. No barrier to those moves was calculated, so the layer may block more than this shows.", "Bonds that the equation doesn't show have changed in the products on the surface (Si148–H151 parted), and its energy includes that."]}}], "not_searched": ["No further reaction was searched, since in the learned potential the precursor reacts freely with the face itself."], "rates": {"celsius": [150, 250, 350], "gas_pressure_Pa": 10, "log10_collisions_with_a_site_per_second": [4.3, 4.3, 4.3], "the_whole_molecule": {"vibrations": "estimated", "entropy_of_adsorption_J_per_mol_K_at_250_C_and_1_bar": -204, "desorption": {"log10_prefactor_per_second_at_250_C": 18.7, "arrhenius_activation_energy_eV_at_250_C": {"r²SCAN+rVV10": 1.28, "rev-vdW-DF2": 0.9, "optB88-vdW": 0.99}, "log10_rate_constant_per_second": {"r²SCAN+rVV10": [3.5, 6.4, 8.4], "rev-vdW-DF2": [8.0, 10.1, 11.5], "optB88-vdW": [6.9, 9.2, 10.7], "spread": [4.5, 3.7, 3.1]}}, "log10_share_of_sites_taken_if_it_did_not_react": {"r²SCAN+rVV10": [-0.1, -2.1, -4.1], "rev-vdW-DF2": [-3.7, -5.8, -7.2], "optB88-vdW": [-2.6, -4.9, -6.5], "spread": [3.6, 3.7, 3.1]}}, "reactions": [{"equation": "SiH₃(NiPr₂) → SiH₂(NiPr₂)* + H*, where the product has changes beyond this equation (1 more H parted from the Si)", "vibrations": "from the clean face and estimated", "over_its_transition_state_from_the_bound_molecule": {"log10_rate_constant_per_second": {"r²SCAN+rVV10": ["at once", "at once", "at once"], "rev-vdW-DF2": ["at once", "at once", "at once"], "optB88-vdW": ["at once", "at once", "at once"]}}, "log10_reverse_rate_constant_per_second": {"r²SCAN+rVV10": [1.2, 3.5, 5.0], "rev-vdW-DF2": [2.4, 4.4, 5.8], "optB88-vdW": [2.9, 4.8, 6.1], "spread": [1.7, 1.3, 1.1]}, "log10_chance_that_a_colliding_molecule_reacts_before_it_leaves": {"r²SCAN+rVV10": [0.0, 0.0, 0.0], "rev-vdW-DF2": [0.0, 0.0, 0.0], "optB88-vdW": [0.0, 0.0, 0.0], "spread": [0.0, 0.0, 0.0]}, "log10_rate_per_site_per_second": {"r²SCAN+rVV10": [4.3, 4.3, 4.3], "rev-vdW-DF2": [4.3, 4.3, 4.3], "optB88-vdW": [4.3, 4.3, 4.3], "spread": [0.0, 0.0, 0.0]}}]}}, "on_the_layer_with_one_molecule_missing": {"the_layer_alone": {"room_above_the_roomiest_site_Å": 4.3, "work_function_eV": 3.26, "dipole_e_Å": 1.46}, "binding": {"value": {"quantity": "adsorption energy of the whole precursor, which is negative where it binds", "eV": {"r²SCAN+rVV10": -3.63, "optB88-vdW": -3.09, "rev-vdW-DF2": -3.14}, "agreement": "The slab's 3 methods with dispersion agree on the sign, and span 0.54 eV, or 15% of r²SCAN+rVV10's value."}, "held_by": "bonding of its Si to the face's W and bonding of its H to the face's W", "shortest_distances_Å": {"its Si to the face's W": 2.52}, "height_of_its_Si_above_the_undisturbed_layer's_highest_heavy_atom_Å": -2.9, "bader_charge_of_the_bound_molecule_e": -0.81}, "reactions": [{"sort": "scission of its Si–H bond", "equation": "SiH₃(NiPr₂) → SiH₂(NiPr₂)* + H*", "outcome": "DFT converged a saddle, which in the learned potential leads from the whole precursor to the products. On the way in between the inhibitors, the potential found no hump that lay above both its own top of the reaction and a level 1.1 eV under the gas.", "values": [{"quantity": "energy of the saddle, from the layer and the gas apart", "eV": {"r²SCAN+rVV10": -3.6, "optB88-vdW": -3.06, "rev-vdW-DF2": -3.11}, "agreement": "The slab's 3 methods with dispersion agree on the sign, and span 0.54 eV, or 15% of r²SCAN+rVV10's value."}, {"quantity": "barrier, from the bound precursor to the saddle", "eV": {"r²SCAN+rVV10": 0.04, "optB88-vdW": 0.03, "rev-vdW-DF2": 0.03}, "agreement": "The slab's 3 methods with dispersion span 0.01 eV, about a value near zero."}, {"quantity": "reaction energy with all the products on the surface, from the layer and the gas apart", "eV": {"r²SCAN+rVV10": -4.0, "optB88-vdW": -3.45, "rev-vdW-DF2": -3.49}, "agreement": "The slab's 3 methods with dispersion agree on the sign, and span 0.55 eV, or 14% of r²SCAN+rVV10's value."}], "states": [{"state": "the reaction's top", "energy_eV": -3.6, "lengths_Å": {"Si127–H129": 1.97, "Si127–W84": 2.49, "H129–W84": 1.78}, "height_of_its_Si_above_the_undisturbed_layer's_highest_heavy_atom_Å": -2.9, "bonded_neighbours_Å": {"W84": "H129 1.78, Si127 2.49, 10 W at 2.72 to 3.24", "Si127": "N134 1.73, H130 1.73, H128 1.74, W84 2.49, W81 2.54, W64 2.60", "H129": "W84 1.78"}, "bader_charges_e": {"W84": 0.14, "Si127": 1.55, "H129": -0.41}, "work_function_eV": 3.03, "dipole_e_Å": 1.65}, {"state": "the products on the surface", "energy_eV": -4.0, "lengths_Å": {"Si127–H129": 3.27, "Si127–W84": 2.47, "H129–W84": 2.01}, "height_of_its_Si_above_the_undisturbed_layer's_highest_heavy_atom_Å": -2.9, "bonded_neighbours_Å": {"W84": "H129 2.01, Si127 2.47, 10 W at 2.71 to 3.21", "Si127": "H128 1.70, N134 1.73, W84 2.47, W81 2.54, W64 2.61", "H129": "W68 1.92, W84 2.01, W67 2.02"}, "bader_charges_e": {"W84": 0.15, "Si127": 1.25, "H129": -0.5}, "work_function_eV": 3.06, "dipole_e_Å": 1.62}], "positions_Å": {"the reaction's top": "W64 2.34 3.88 12.69; W81 -0.22 2.73 12.68; W84 2.56 1.05 12.70; Si127 1.45 2.30 14.55; H128 -0.17 2.93 14.48; H129 3.22 1.47 14.31; H130 2.35 3.78 14.51; C131 1.75 4.59 17.04; C132 2.19 3.12 17.14; C133 3.70 2.99 16.92; N134 1.44 2.20 16.27; C135 0.51 1.32 17.00; C136 -0.76 2.06 17.45; C137 0.14 0.06 16.24; H138 2.00 5.02 16.07; H139 0.67 4.68 17.17; H140 2.24 5.18 17.82; H141 1.99 2.79 18.16; H142 3.97 3.30 15.91; H143 4.01 1.95 17.04; H144 4.25 3.61 17.63; H145 1.05 1.00 17.91; H146 -1.32 2.40 16.57; H147 -0.51 2.94 18.06; H148 -1.40 1.41 18.05; H149 1.03 -0.46 15.87; H150 -0.41 -0.62 16.89; H151 -0.51 0.28 15.38"}}, {"sort": "the reaction of a pose as DFT relaxed it", "equation": "SiH₃(NiPr₂) → its products* (Si–H parted)", "outcome": "A pose that the learned potential had reached from the gas, with springs keeping the precursor whole, reacted as DFT relaxed it. No barrier before that pose was searched for.", "values": [{"quantity": "reaction energy with all the products on the surface, from the layer and the gas apart", "eV": {"r²SCAN+rVV10": -3.19, "optB88-vdW": -2.83, "rev-vdW-DF2": -2.81}, "agreement": "The slab's 3 methods with dispersion agree on the sign, and span 0.38 eV, or 12% of r²SCAN+rVV10's value."}], "notes": ["optB88-vdW's values are less sure, since the program warned of the products on the surface (density in vacuum).", "rev-vdW-DF2's values are less sure, since the program warned of the products on the surface (density in vacuum)."], "states": [{"state": "the products on the surface", "energy_eV": -3.19, "height_of_its_Si_above_the_undisturbed_layer's_highest_heavy_atom_Å": -2.7, "bonded_neighbours_Å": {"Si127": "H129 1.50, H130 1.69, N134 1.74, W84 2.50, W68 2.63"}, "bader_charges_e": {"Si127": 1.77}, "work_function_eV": 3.11, "dipole_e_Å": 1.58}]}], "not_searched": ["No further reaction was searched, since in the learned potential the precursor reacts freely with the face itself."], "note_on_the_rates": "The bound precursor hardly leaves at these temperatures, so its metal is taken up however slowly it then reacts.", "rates": {"celsius": [150, 250, 350], "gas_pressure_Pa": 10, "log10_collisions_with_a_site_per_second": [4.3, 4.3, 4.3], "the_whole_molecule": {"vibrations": "estimated", "entropy_of_adsorption_J_per_mol_K_at_250_C_and_1_bar": -204, "desorption": {"log10_prefactor_per_second_at_250_C": 18.7, "arrhenius_activation_energy_eV_at_250_C": {"r²SCAN+rVV10": 3.64, "rev-vdW-DF2": 3.15, "optB88-vdW": 3.1}, "log10_rate_constant_per_second": {"r²SCAN+rVV10": [-24.6, -16.3, -10.7], "rev-vdW-DF2": [-18.8, -11.6, -6.7], "optB88-vdW": [-18.2, -11.1, -6.3], "spread": [6.4, 5.2, 4.4]}}, "log10_share_of_sites_taken_if_it_did_not_react": {"r²SCAN+rVV10": [0.0, 0.0, 0.0], "rev-vdW-DF2": [0.0, 0.0, 0.0], "optB88-vdW": [0.0, 0.0, 0.0], "spread": [0.0, 0.0, 0.0]}}, "reactions": [{"equation": "SiH₃(NiPr₂) → SiH₂(NiPr₂)* + H*", "note": "By r²SCAN+rVV10 at 250 °C its H could return within a second, so its rate holds only if that H is carried off.", "vibrations": "from the clean face and estimated", "over_its_transition_state_from_the_bound_molecule": {"log10_prefactor_per_second_at_250_C": 13.1, "arrhenius_activation_energy_eV_at_250_C": {"r²SCAN+rVV10": 0.05, "rev-vdW-DF2": 0.04, "optB88-vdW": 0.05}, "log10_rate_constant_per_second": {"r²SCAN+rVV10": [12.5, 12.6, 12.6], "rev-vdW-DF2": [12.6, 12.6, 12.7], "optB88-vdW": [12.5, 12.6, 12.7], "spread": [0.1, 0.0, 0.1]}}, "log10_reverse_rate_constant_per_second": {"r²SCAN+rVV10": [8.0, 9.0, 9.6], "rev-vdW-DF2": [8.3, 9.2, 9.9], "optB88-vdW": [8.3, 9.2, 9.8], "spread": [0.3, 0.2, 0.3]}, "log10_chance_that_a_colliding_molecule_reacts_before_it_leaves": {"r²SCAN+rVV10": [0.0, 0.0, 0.0], "rev-vdW-DF2": [0.0, 0.0, 0.0], "optB88-vdW": [0.0, 0.0, 0.0], "spread": [0.0, 0.0, 0.0]}, "log10_rate_per_site_per_second_if_it_were_the_only_reaction": {"r²SCAN+rVV10": [4.3, 4.3, 4.3], "rev-vdW-DF2": [4.3, 4.3, 4.3], "optB88-vdW": [4.3, 4.3, 4.3], "spread": [0.0, 0.0, 0.0]}}, {"equation": "SiH₃(NiPr₂) → its products* (Si–H parted)", "note": "No barrier was found on the path to its product. By r²SCAN+rVV10 at 150 °C its product mostly falls back, so its rate rests on the assumed further step, and would be higher if that is quicker.", "vibrations": "estimated", "log10_rate_per_site_per_second_if_it_were_the_only_reaction": {"r²SCAN+rVV10": [-5.8, -4.7, -3.9], "rev-vdW-DF2": [-4.4, -3.6, -3.0], "optB88-vdW": [-3.6, -2.9, -2.5], "spread": [2.2, 1.8, 1.4]}}]}}, "run_times": ["annealing of the layer with the learned potential PET-MAD and D3(BJ), 2 runs (126 to 147 atoms): 424 to 437 s each on 16 vCPUs (AMD EPYC).", "search for the precursor's poses on the layer with the learned potential PET-MAD and D3(BJ), 2 runs (151 to 172 atoms): 780 to 798 s each on 16 vCPUs (AMD EPYC).", "search for the precursor's reaction in the layer with the learned potential PET-MAD and D3(BJ), 2 runs (151 to 172 atoms): 1,772 to 3,815 s each on 16 vCPUs (AMD EPYC, Intel Xeon).", "r²SCAN+rVV10 relaxation of a molecule in the DFT code, with the learned potential PET-MAD choosing the steps (25 atoms): 90 s on 8 vCPUs (Intel Xeon).", "r²SCAN+rVV10 single point of a molecule in the DFT code, with a search for lower electronic states (25 atoms): 66 s on 8 vCPUs (Intel Xeon).", "r²SCAN+rVV10 relaxation, with the learned potential PET-MAD choosing the steps, 7 runs (126 to 172 atoms): 56 to 627 s each on 16 vCPUs (AMD EPYC, Intel Xeon).", "anneals by molecular dynamics, and relaxations with a learned potential, and not DFT, 5 runs (151 to 172 atoms): 169 to 210 s each on one shared H100.", "r²SCAN+rVV10 single point, with a search for lower electronic states, 9 runs (126 to 172 atoms): 612 to 3,783 s each on 16 vCPUs (AMD EPYC, Intel Xeon).", "r²SCAN+rVV10 search for a saddle in the DFT code, with the learned potential PET-MAD choosing the steps, 2 runs (151 to 172 atoms): 553 to 1,798 s each on 16 vCPUs (AMD EPYC, Intel Xeon).", "rev-vdW-DF2 single point, with a search for lower electronic states, 9 runs (126 to 172 atoms): 476 to 1,038 s each on 16 vCPUs (AMD EPYC, Intel Xeon).", "optB88-vdW single point, with a search for lower electronic states, 9 runs (126 to 172 atoms): 372 to 1,566 s each on 16 vCPUs (AMD EPYC, Intel Xeon).", "rev-vdW-DF2 single point of a molecule in the DFT code, with a search for lower electronic states (25 atoms): 94 s on 8 vCPUs (Intel Xeon).", "optB88-vdW single point of a molecule in the DFT code, with a search for lower electronic states (25 atoms): 88 s on 8 vCPUs (Intel Xeon)."]}